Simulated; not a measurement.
{"formula": "TlSb5S8", "space_group": "Pc", "property": "electric field gradients and quadrupole couplings", "method": {"name": "r²SCAN+rVV10", "program": "dft", "known_error": "In our tests on 74 crystals, 83 quadrupole couplings of various elements lay typically 10% from the measured ones, and within 25% four times in five, though small ones can be far off."}, "notes": ["The gradients are for atoms at rest. Vzz is the tensor's principal value of largest size. A coupling is the size of eQVzz/h, for the isotope's tabulated quadrupole moment Q (Stone, IAEA, INDC(NDS)-0833, 2021). A site's number counts its element's sites in the structure's order.", "Spin–orbit coupling is left out, which can move the gradients at and beside Tl and Sb. In our tests it moved some heavy elements' by next to nothing, and Bi's in Bi₂Se₃ by over half.", "We haven't compared a gradient at Tl1 and Tl2 with measurement, so the known error doesn't cover it.", "The remaining notes are on the crystal's structure and ground state.", "The gap in r²SCAN+rVV10 is typically 20 to 30% too narrow, by our tests."], "caution": "Some of these results are doubtful; see the notes after them.", "values": {"sites": {"Tl1": {"Vzz_1e21_V_per_m2": 7.62, "asymmetry": 0.18}, "Tl2": {"Vzz_1e21_V_per_m2": 2.98, "asymmetry": 0.38}, "Sb1": {"Vzz_1e21_V_per_m2": -21.9, "asymmetry": 0.09, "Vzz_axis": "at 47° to its shortest bond (to S)", "isotope": "121Sb", "quadrupole_coupling_size_MHz": 288, "highest_NQR_line_MHz": 86.2}, "Sb2": {"Vzz_1e21_V_per_m2": -25.4, "asymmetry": 0.5, "Vzz_axis": "at 27° to its shortest bond (to S)", "isotope": "121Sb", "quadrupole_coupling_size_MHz": 334, "highest_NQR_line_MHz": 95.9}, "Sb3": {"Vzz_1e21_V_per_m2": -21.0, "asymmetry": 0.35, "Vzz_axis": "towards a neighbouring S", "isotope": "121Sb", "quadrupole_coupling_size_MHz": 276, "highest_NQR_line_MHz": 80.8}, "Sb4": {"Vzz_1e21_V_per_m2": -25.4, "asymmetry": 0.25, "Vzz_axis": "at 44° to its shortest bond (to S)", "isotope": "121Sb", "quadrupole_coupling_size_MHz": 333, "highest_NQR_line_MHz": 98.8}, "Sb5": {"Vzz_1e21_V_per_m2": -25.5, "asymmetry": 0.23, "Vzz_axis": "at 43° to its shortest bond (to S)", "isotope": "121Sb", "quadrupole_coupling_size_MHz": 335, "highest_NQR_line_MHz": 99.5}, "Sb6": {"Vzz_1e21_V_per_m2": -21.0, "asymmetry": 0.25, "Vzz_axis": "at 43° to its shortest bond (to S)", "isotope": "121Sb", "quadrupole_coupling_size_MHz": 275, "highest_NQR_line_MHz": 81.5}, "Sb7": {"Vzz_1e21_V_per_m2": -21.1, "asymmetry": 0.36, "Vzz_axis": "at 30° to its shortest bond (to S)", "isotope": "121Sb", "quadrupole_coupling_size_MHz": 277, "highest_NQR_line_MHz": 81.2}, "Sb8": {"Vzz_1e21_V_per_m2": -24.8, "asymmetry": 0.33, "Vzz_axis": "at 39° to its shortest bond (to S)", "isotope": "121Sb", "quadrupole_coupling_size_MHz": 326, "highest_NQR_line_MHz": 95.7}, "Sb9": {"Vzz_1e21_V_per_m2": -17.7, "asymmetry": 0.3, "Vzz_axis": "at 44° to its shortest bond (to S)", "isotope": "121Sb", "quadrupole_coupling_size_MHz": 232, "highest_NQR_line_MHz": 68.5}, "Sb10": {"Vzz_1e21_V_per_m2": -22.4, "asymmetry": 0.32, "Vzz_axis": "at 39° to its shortest bond (to S)", "isotope": "121Sb", "quadrupole_coupling_size_MHz": 294, "highest_NQR_line_MHz": 86.3}, "S1": {"Vzz_1e21_V_per_m2": -11.8, "asymmetry": 0.31, "isotope": "33S", "quadrupole_coupling_size_MHz": 19.9, "highest_NQR_line_MHz": 10.1}, "S2": {"Vzz_1e21_V_per_m2": -12.7, "asymmetry": 0.49, "isotope": "33S", "quadrupole_coupling_size_MHz": 21.3, "highest_NQR_line_MHz": 11.1}, "S3": {"Vzz_1e21_V_per_m2": 8.21, "asymmetry": 0.4, "isotope": "33S", "quadrupole_coupling_size_MHz": 13.8, "highest_NQR_line_MHz": 7.07}, "S4": {"Vzz_1e21_V_per_m2": 12.8, "asymmetry": 0.98, "isotope": "33S", "quadrupole_coupling_size_MHz": 21.5, "highest_NQR_line_MHz": 12.3}, "S5": {"Vzz_1e21_V_per_m2": -12.4, "asymmetry": 0.46, "isotope": "33S", "quadrupole_coupling_size_MHz": 20.8, "highest_NQR_line_MHz": 10.8}, "S6": {"Vzz_1e21_V_per_m2": -9.88, "asymmetry": 0.81, "isotope": "33S", "quadrupole_coupling_size_MHz": 16.6, "highest_NQR_line_MHz": 9.15}, "S7": {"Vzz_1e21_V_per_m2": -13.3, "asymmetry": 0.76, "isotope": "33S", "quadrupole_coupling_size_MHz": 22.3, "highest_NQR_line_MHz": 12.2}, "S8": {"Vzz_1e21_V_per_m2": 8.95, "asymmetry": 0.64, "isotope": "33S", "quadrupole_coupling_size_MHz": 15.0, "highest_NQR_line_MHz": 8.0}, "S9": {"Vzz_1e21_V_per_m2": -11.8, "asymmetry": 0.75, "isotope": "33S", "quadrupole_coupling_size_MHz": 19.8, "highest_NQR_line_MHz": 10.8}, "S10": {"Vzz_1e21_V_per_m2": -8.95, "asymmetry": 0.58, "isotope": "33S", "quadrupole_coupling_size_MHz": 15.0, "highest_NQR_line_MHz": 7.93}, "S11": {"Vzz_1e21_V_per_m2": -10.8, "asymmetry": 0.81, "isotope": "33S", "quadrupole_coupling_size_MHz": 18.1, "highest_NQR_line_MHz": 9.98}, "S12": {"Vzz_1e21_V_per_m2": -10.1, "asymmetry": 0.58, "isotope": "33S", "quadrupole_coupling_size_MHz": 16.9, "highest_NQR_line_MHz": 8.92}, "S13": {"Vzz_1e21_V_per_m2": 10.0, "asymmetry": 0.66, "isotope": "33S", "quadrupole_coupling_size_MHz": 16.8, "highest_NQR_line_MHz": 9.01}, "S14": {"Vzz_1e21_V_per_m2": -7.74, "asymmetry": 0.98, "isotope": "33S", "quadrupole_coupling_size_MHz": 13.0, "highest_NQR_line_MHz": 7.47}, "S15": {"Vzz_1e21_V_per_m2": -13.7, "asymmetry": 0.41, "isotope": "33S", "quadrupole_coupling_size_MHz": 23.0, "highest_NQR_line_MHz": 11.8}, "S16": {"Vzz_1e21_V_per_m2": -8.53, "asymmetry": 0.82, "isotope": "33S", "quadrupole_coupling_size_MHz": 14.3, "highest_NQR_line_MHz": 7.92}}}, "structure": {"cell": {"a": 8.149, "b": 19.4, "c": 12.056, "beta": 131.02}, "sites": [["Tl", "2a", 0, 0.0531, 0], ["Tl", "2a", 0.0728, 0.4443, 0.2708], ["Sb", "2a", 0.0457, 0.1288, 0.7315], ["Sb", "2a", 0.2502, 0.2629, 0.2508], ["Sb", "2a", 0.2727, 0.2273, 0.5576], ["Sb", "2a", 0.4415, 0.3708, 0.0555], ["Sb", "2a", 0.478, 0.0445, 0.4639], ["Sb", "2a", 0.4976, 0.4563, 0.7179], ["Sb", "2a", 0.6686, 0.1509, 0.2942], ["Sb", "2a", 0.6708, 0.2135, 0.998], ["Sb", "2a", 0.867, 0.2878, 0.8101], ["Sb", "2a", 0.9052, 0.3518, 0.5303], ["S", "2a", 0.0287, 0.1596, 0.211], ["S", "2a", 0.0552, 0.4016, 0.8526], ["S", "2a", 0.0706, 0.1104, 0.5408], ["S", "2a", 0.0919, 0.4608, 0.5533], ["S", "2a", 0.2408, 0.2778, 0.7293], ["S", "2a", 0.2922, 0.2262, 0.079], ["S", "2a", 0.4089, 0.0833, 0.9522], ["S", "2a", 0.4684, 0.4032, 0.2624], ["S", "2a", 0.5088, 0.0347, 0.2765], ["S", "2a", 0.5067, 0.3422, 0.6004], ["S", "2a", 0.547, 0.4936, 0.0523], ["S", "2a", 0.6188, 0.1968, 0.461], ["S", "2a", 0.6456, 0.1659, 0.8009], ["S", "2a", 0.8491, 0.323, 1.0017], ["S", "2a", 0.8614, 0.0151, 0.6803], ["S", "2a", 0.9048, 0.2928, 0.3499]], "relaxed_in": "r²SCAN+rVV10", "starting_structure": "a measured one from the Crystallography Open Database"}, "ground_state": {"method": "r²SCAN+rVV10", "program": "dft", "energy_above_hull_meV_per_atom": 0, "magnetic_order": "none"}, "notes_on_the_results": {"notes": ["By Löwdin's projections, Sb2's p orbital along the axis of Vzz holds 0.92 electrons, and the two across it 0.74 each on average; Sb4's p orbital along the axis of Vzz holds 0.99 electrons, and the two across it 0.74 each on average; Sb5's p orbital along the axis of Vzz holds 0.98 electrons, and the two across it 0.73 each on average. These counts move charge from anions to cations, so they compare only between sites with like neighbours, and to about 0.03 electron. In our tests such counts followed large changes of a gradient, but not always those of about 10%.", "Where the asymmetry is near 1, Vzz's sign and axis say little."]}, "run_times": {"this_property": ["r²SCAN+rVV10 single point with electric field gradients (56 atoms, 36 k-points): 2.1 min on 16 vCPUs (Intel Xeon).", "r²SCAN+rVV10 single point (56 atoms, 36 k-points): 4.0 min on 16 vCPUs (Intel Xeon).", "Together these used 98 vCPU-minutes."]}}